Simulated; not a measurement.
{"formula": "KTlHg2Cl6", "space_group": "C2/c", "property": "orbital make-up of the electronic states", "method": {"name": "r²SCAN+rVV10, with Löwdin's projections of the states", "program": "our DFT code", "known_error": "In our tests on 61 crystals, our DFT code and VASP agreed within 0.05 eV on a centre and 1 point on a share nine times in ten, but another choice of orbitals often changes a share by 10 to 60% of itself, and typically moves a centre by 0.1 eV, or by 0.3 for an early metal's d and 0.7 for a metal's p."}, "notes": ["Our DFT code projects the states on free atoms' orbitals, made orthogonal by Löwdin's method, and our own script averages over energy, so counts and shares are approximate.", "A shell's centre is the mean energy of the middle 80% of its filled states, over all its element's atoms, and its marks are the means around their 10% and 90% points. Its count includes its share of the bonds, so a formally empty shell has one too.", "Energies are from the valence-band top, and states are counted down to −17 eV. A shell may have gaps between its marks, so its centre is a mean and needn't be a level. Weight in a distant band can pull a mark far out, and the centre too.", "The shares of the highest filled and the lowest empty state are means over any states that are degenerate with them. Those within 0.3 eV can differ, since a flatter band nearby can outweigh that state.", "These states are calculated without spin–orbit coupling, which would split Hg 5d and Tl 6p.", "The remaining notes are on the crystal's structure and ground state.", "Without spin–orbit coupling, the gap in r²SCAN+rVV10 of a halide of Tl or Pb is typically about 10% too narrow."], "caution": "Some of these results are doubtful; see the notes after them.", "structure": {"cell": {"a": 13.992, "b": 11.103, "c": 7.444, "beta": 101.13}, "sites": [["K", "4e", 0, 0.167, 0.25], ["Tl", "4e", 0, 0.5271, 0.25], ["Hg", "8f", 0.2357, 0.1105, 0.6843], ["Cl", "8f", 0.1379, 0.3349, 0.0669], ["Cl", "8f", 0.1289, 0.0221, 0.9887], ["Cl", "8f", 0.1397, 0.3193, 0.5667]], "relaxed_in": "r²SCAN+rVV10", "starting_structure": "a calculated one from the Alexandria database"}, "values": {"filled_shells": {"K 3p": {"electrons_per_atom": 6.0, "centre_eV": -11.67, "lower_mark_eV": -11.7, "upper_mark_eV": -11.6}, "Tl 6s": {"electrons_per_atom": 1.9, "centre_eV": -3.03, "lower_mark_eV": -4.9, "upper_mark_eV": -0.2}, "Tl 6p": {"electrons_per_atom": 0.8, "centre_eV": null, "lower_mark_eV": null, "upper_mark_eV": -1.2}, "Hg 5d": {"electrons_per_atom": 9.9, "centre_eV": -5.57, "lower_mark_eV": -6.2, "upper_mark_eV": -3.8}, "Cl 3p": {"electrons_per_atom": 5.6, "centre_eV": -1.76, "lower_mark_eV": -4.2, "upper_mark_eV": -0.7}}, "shares_within_0.3_eV_of_the_valence_band_top_percent": {"Cl 3p": 71, "Tl 6s": 22, "Hg 5d": 4, "Tl 6p": 1, "the rest": 2}, "shares_within_0.3_eV_of_the_conduction_band_bottom_percent": {"Cl 3p": 30, "Tl 6p": 11, "Hg 5d": 2, "Tl 6s": 1, "the rest": 56}, "shares_of_the_highest_filled_state_percent": {"Cl 3p": 71, "Tl 6s": 23, "Hg 5d": 4, "the rest": 2}, "shares_of_the_lowest_empty_state_percent": {"Cl 3p": 28, "Tl 6p": 5, "Tl 6s": 3, "Hg 5d": 2, "the rest": 62}}, "ground_state": {"method": "r²SCAN+rVV10", "program": "our DFT code", "energy_above_hull_meV_per_atom": 42, "magnetic_order": "none"}, "notes_on_the_results": {"notes": ["Part of Tl 6p lies far down, among the s bands, which pull its lower mark down to −14.4 eV, and can pull its centre too, which comes out at −5.02 eV, so neither is given as a value.", "The highest energy at which K 3p holds most of the states is −11.62 eV, and the next band begins 1.80 eV above that.", "The rest of the states lies in shells that aren't named, such as most elements' outer s, or in no orbital, as between the atoms. At the conduction-band bottom it is so large that the named shells are a poor description. Most metals' empty p shells aren't projected on, so their neighbours' counts and shares take in part of that weight.", "The remaining notes are on the crystal's structure and ground state.", "The crystal's relaxation moved far from the starting structure."]}, "run_times": {"this_property": ["Our DFT code, r²SCAN+rVV10 single point with density of states (20 atoms, 36 k-points, 392-point k-mesh for the density of states): 58 s on 16 vCPUs (Intel Xeon)."]}}